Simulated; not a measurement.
{"formula": "Cs2LiNiBr6", "space_group": "P-3m1", "property": "magnetic ground state among collinear orders", "method": {"name": "r²SCAN+U+rVV10 (U = 2.4 eV on Ni)", "program": "dft", "known_error": "On oxides and halides with a U in our tests, it told rightly whether a magnet has a net moment or is an antiferromagnet in 158 of 184, missed measured ordered moments by 0.3 μB on average, and gave an order to 10 of 11 that really have none. Its competing phases and elements may have used any of our builds. Put on one zero, their energies agreed within 0.13 meV per atom in nine of ten, but about one magnetic run in fifty ended in another state."}, "notes": ["The moments are spins alone, and a site's is that within a sphere whose radius is about 0.4 of its atom's shortest bond.", "The polarisation is averaged over about 0.1 eV.", "Moments that are too large can reverse the polarisation's sign, as they do in iron."], "caution": "Some of these results are doubtful; see the notes after them.", "values": {"magnetic_order": "ferromagnetic", "kind_of_order_is_decided_in_this_method": false, "net_moment_μB_per_formula_unit": 1.0, "magnetisation_T": 0.039, "site_moments_μB": {"Ni": 1.43, "Br": -0.05}, "spin_polarisation_at_fermi_level_percent": 93, "list_of_orders": [{"order": "parallel spins", "energy_meV_per_magnetic_atom": 0}, {"order": "spins opposed in all of the Ni–Ni pairs at 6.36 Å and none at 7.34 Å", "energy_meV_per_magnetic_atom": 0.8}, {"order": "spins opposed in none of the Ni–Ni pairs at 6.36 Å and 1/3 at 7.34 Å", "energy_meV_per_magnetic_atom": 30}, {"order": "spins opposed in none of the Ni–Ni pairs at 6.36 Å and 2/3 at 7.34 Å", "energy_meV_per_magnetic_atom": 63}]}, "structure": {"cell": {"a": 7.34, "c": 6.355}, "sites": [["Cs", "2d", "1/3", "2/3", 0.2468], ["Li", "1a", 0, 0, 0], ["Ni", "1b", 0, 0, 0.5], ["Br", "6i", 0.1613, 0.8387, 0.7308]], "relaxed_in": "r²SCAN+U+rVV10 (U = 2.4 eV on Ni)", "starting_structure": "a calculated one from the Alexandria database"}, "ground_state": {"method": "r²SCAN+U+rVV10", "program": "dft", "energy_above_hull_meV_per_atom": 50}, "notes_on_the_results": {"notes": ["By their coarse meshes of k-points, the list's energies can be several meV off.", "The magnetic order is undecided, since the lowest states are too close to rank with confidence. One of them has opposed spins and no net moment, and the values are for another.", "No state is clearly lower than this one, of those found from eight collinear starts. The list's distances and energies, per Ni, are from rougher runs with fewer k-points, on the structure relaxed from parallel spins. With the full k-points, and relaxed only where that promised a gain, the best other state lies 0.1 meV per Ni lower. That is so slight that parallel spins are shown by convention. The list leaves out further states, from +64 up.", "The electrons with a U may settle in several states, and this is the lowest that a search found in this cell.", "The minority spin has a gap of 2.27 eV, with the Fermi level within 0.05 eV of its lower edge.", "The crystal comes out as a metal with its U, which suits insulators: a U favours moments, and an order of charges or orbitals that would open a gap can be missed."]}}